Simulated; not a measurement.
{"formula": "Y2MnB10", "space_group": "Pbam", "property": "altermagnetism and spin splitting", "method": {"name": "r²SCAN", "program": "dft", "known_error": "Its classing of a given order agreed with a second analysis for all 137 antiferromagnets in our tests, so it is as sure as the calculated order and structure."}, "notes": ["In the calculated order, spins are parallel out to 4.13 Å, and opposed in all of the Mn–Mn pairs at 5.62 Å and in half at 6.26 Å. The real crystal's pattern can be another.", "The remaining notes are on the crystal's structure and ground state.", "r²SCAN can give a metal moments that are too large, or that the real one lacks, and can choose the wrong order."], "values": {"is_altermagnet": false, "largest_spin_moment_within_a_sphere_μB": 1.98, "best_other_order_less_best_altermagnet_meV_per_magnetic_atom": -33}, "structure": {"cell": {"a": 5.621, "b": 11.189, "c": 4.132}, "sites": [["Y", "4g", 0.1921, 0.362, 0], ["Mn", "2b", 0, 0, 0.5], ["B", "4h", 0.0356, 0.1881, 0.5], ["B", "4h", 0.1267, 0.5391, 0.5], ["B", "4h", 0.1525, 0.6972, 0.5], ["B", "8i", 0.2065, 0.1144, 0.2008]], "relaxed_in": "r²SCAN", "starting_structure": "a calculated one from the Alexandria database"}, "ground_state": {"method": "r²SCAN", "program": "dft", "energy_above_hull_meV_per_atom": 73, "magnetic_order": "antiferromagnetic"}, "notes_on_the_results": {"notes": ["It isn't an altermagnet, since a translation takes one spin's atoms to the other's, which makes the two spins' bands the same at every k-point. Of the orders that were searched, the best altermagnet lies 33 meV per Mn higher."]}}